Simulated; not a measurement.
{"formula": "BaFeSi4O10", "space_group": "P4/ncc", "property": "lattice thermal conductivity", "of": {"temperature_K": 300}, "method": {"name": "harmonic phonons by finite displacements in r²SCAN+U", "program": "Our DFT code for the forces and phonopy 4.13 for the interpolation, with our own scripts for the force constants and sums", "known_error": "In our tests of r²SCAN, 11 of 136 crystals with a measured structure had an imaginary mode, and in 7 crystals whose lowest mode was at 20i to 73i cm⁻¹, VASP's lay within 9 cm⁻¹ of it."}, "notes": ["The remaining notes are on the crystal's structure and ground state.", "In our tests on oxides, the gap in r²SCAN with a U missed measured ones by 0.5 eV on average, and was about as often too wide as too narrow.", "r²SCAN+U can choose the wrong magnetic order, or give one to a crystal that really has none."], "caution": "Some of these results are doubtful; see the notes after them.", "structure": {"origin_choice": 2, "cell": {"a": 7.553, "c": 16.181}, "sites": [["Ba", "4b", 0.75, 0.25, 0], ["Fe", "4c", 0.25, 0.25, 0.0926], ["Si", "16g", 0.0174, 0.0666, 0.3456], ["O", "8f", 0.529, 0.471, 0.25], ["O", "16g", 0.0035, 0.2204, 0.863], ["O", "16g", 0.0236, 0.1134, 0.0902]], "relaxed_in": "r²SCAN+U (U = 2.5 eV on Fe)", "starting_structure": "a measured one from the Crystallography Open Database"}, "values": {"conductivity_W_per_m_K": null}, "ground_state": {"method": "r²SCAN+U", "program": "our DFT code", "energy_above_hull_meV_per_atom": 0, "magnetic_order": "ferromagnetic", "kind_of_order_is_decided_in_this_method": false}, "notes_on_the_results": {"notes": ["No conductivity was calculated, since the Boltzmann equation needs every phonon to be real.", "There are imaginary modes at 2 of the 6 wavevectors that were calculated. The lowest calculated mode is 21i cm⁻¹ at M. It has 60% of its kinetic energy on O and 24% on Ba. O moves furthest. So the crystal would probably distort at 0 K, unless zero-point motion prevents it. Heat can make such a structure stable, which harmonic phonons can't show.", "The remaining notes are on the crystal's structure and ground state.", "The magnetic order is undecided, since the lowest states are too close to rank with confidence.", "The gap depends on the order: in r²SCAN+U and on the same k-points, another state, with opposed spins and no net moment, has a gap that is 0.17 eV wider."]}, "run_times": {"this_property": ["Our DFT code, r²SCAN+U single point, 115 runs (spin-polarised): from 55 s (64 atoms, 32 k-points) to 13 min (128 atoms, 16 k-points) on 16 vCPUs, summing to 8.5 h.", "Our DFT code, PBEsol+U single point, 3 runs (64 atoms, spin-polarised): from 26 s (18 k-points) to 54 s (75 k-points) on 16 vCPUs (AMD EPYC), summing to 1.8 min.", "Our DFT code, PBEsol+U search for the lowest filling of the orbitals (64 atoms, 4 k-points, spin-polarised, light settings): 1.8 min on 16 vCPUs (AMD EPYC).", "Our DFT code, PBEsol+U relaxation (64 atoms, 18 k-points, spin-polarised, 6 steps): 56 s on 16 vCPUs (AMD EPYC).", "Our DFT code, PBEsol+U single point with band energies, 2 runs (64 atoms, 75 k-points, spin-polarised): 41 s (bands at 3 k-points) and 56 s (bands at 16 k-points) on 16 vCPUs (AMD EPYC).", "Our DFT code, PBEsol+U DFPT permittivity and Born charges with their ground state (64 atoms, 18 k-points, 32-point k-mesh for the field's response in a reduced basis, spin-polarised): 7.6 min on 32 vCPUs (AMD EPYC).", "phonopy, phonon spectrum and thermal properties from given force constants (64 atoms): 11 s on 4 vCPUs (AMD EPYC).", "phonopy, phonon density of states from given force constants (64 atoms): 3 s on 4 vCPUs (AMD EPYC).", "Together these used 142 vCPU-hours."]}}